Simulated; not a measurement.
{"formula": "Y5Al3", "space_group": "I4/mcm", "property": "orbital make-up of the electronic states", "method": {"name": "r²SCAN, with Löwdin's projections of the states", "program": "our DFT code", "known_error": "In our tests on 61 crystals, our DFT code and VASP agreed within 0.05 eV on a centre and 1 point on a share nine times in ten, but another choice of orbitals often changes a share by 10 to 60% of itself, and typically moves a centre by 0.1 eV, or by 0.3 for an early metal's d and 0.7 for a metal's p."}, "notes": ["Our DFT code projects the states on free atoms' orbitals, made orthogonal by Löwdin's method, and our own script averages over energy, so counts and shares are approximate.", "A shell's centre is the mean energy of the middle 80% of its filled states, over all its element's atoms, and its marks are the means around their 10% and 90% points. Its count includes its share of the bonds, so a formally empty shell has one too.", "Energies are from the Fermi level, and states are counted down to −17 eV. A shell may have gaps between its marks, so its centre is a mean and needn't be a level. Weight in a distant band can pull a mark far out, and the centre too.", "Densities of states are of both spins, and are converged to about 5%, except beside narrow peaks and in dips. Those at the Fermi level are averaged over about 0.1 eV, so beside a steep edge they take in its tail.", "The rest of the states lies in shells that aren't named, such as most elements' outer s, or in no orbital, as between the atoms. Most metals' empty p shells aren't projected on, so their neighbours' counts and shares take in part of that weight.", "The d shell of Y is wide enough to take in part of the neighbours' states, so its weight in the filled states and at the Fermi level can be too high."], "structure": {"cell": {"a": 12.036, "c": 5.822}, "sites": [["Y", "4b", 0, 0.5, 0.25], ["Y", "16k", 0.0841, 0.2169, 0], ["Al", "4a", 0, 0, 0.25], ["Al", "8h", 0.1601, 0.6601, 0]], "relaxed_in": "r²SCAN", "starting_structure": "a calculated one from the Alexandria database"}, "values": {"filled_shells": {"Y 4d": {"electrons_per_atom": 2.0, "centre_eV": -1.33, "lower_mark_eV": -4.1, "upper_mark_eV": -0.2}, "Al 3p": {"electrons_per_atom": 2.5, "centre_eV": -1.46, "lower_mark_eV": -3.5, "upper_mark_eV": -0.4}}, "states_at_the_fermi_level_per_eV_per_atom": 0.73, "mean_states_per_eV_per_atom_in_ranges_from_the_fermi_level": {"−1.5 to 0 eV": 0.96, "−0.3 to 0 eV": 0.73, "0 to 0.3 eV": 0.67, "0 to 1.5 eV": 0.88}, "shares_at_the_fermi_level_percent": {"Y 4d": 76, "Al 3p": 17, "the rest": 7}, "states_at_the_fermi_level_per_eV_per_atom_of_its_element": {"Y 4d": 0.88, "Al 3p": 0.34}}, "ground_state": {"method": "r²SCAN", "program": "our DFT code", "energy_above_hull_meV_per_atom": 3, "magnetic_order": "none"}, "notes_on_the_results": {"notes": ["Within 1.5 eV of the Fermi level the density of states, per eV and atom and averaged over about 0.1 eV, is highest (1.42) at +0.55 eV. It stays above half of that from +0.28 to +0.97 eV. Within 1.5 eV of the Fermi level it is lowest (0.53) at +1.20 eV."]}, "run_times": {"this_property": ["Our DFT code, r²SCAN single point with density of states (16 atoms, 7×7×7 k-mesh, 13×13×13 k-mesh for the density of states): 47 s on 16 vCPUs (AMD EPYC)."]}}